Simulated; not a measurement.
{"formula": "La3Mg5", "space_group": "Im-3m", "property": "electric field gradients and quadrupole couplings", "method": {"name": "r²SCAN", "program": "dft", "known_error": "In our tests on 74 crystals, 83 quadrupole couplings of various elements lay typically 10% from the measured ones, and within 25% four times in five, though small ones can be far off."}, "notes": ["The gradients are for atoms at rest. Vzz is the tensor's principal value of largest size. A coupling is the size of eQVzz/h, for the isotope's tabulated quadrupole moment Q (Stone, IAEA, INDC(NDS)-0833, 2021). A site's number counts its element's sites in the structure's order."], "caution": "The crystal's structure or ground state is in some doubt; see the notes after the results.", "structure": {"cell": {"a": 7.83}, "sites": [["La", "6b", 0, 0.5, 0.5], ["Mg", "2a", 0, 0, 0], ["Mg", "8c", 0.25, 0.25, 0.25]], "relaxed_in": "r²SCAN", "starting_structure": "a calculated one from the Alexandria database"}, "values": {"sites": {"La": {"Vzz_1e21_V_per_m2": 1.98, "asymmetry": 0.0, "Vzz_axis": "along ⟨100⟩", "isotope": "139La", "quadrupole_coupling_size_MHz": 9.89, "highest_NQR_line_MHz": 2.12}, "Mg1": {"Vzz_1e21_V_per_m2": 0.0}, "Mg2": {"Vzz_1e21_V_per_m2": 0.21, "asymmetry": 0.0, "isotope": "25Mg", "quadrupole_coupling_size_MHz": 0.995, "highest_NQR_line_MHz": 0.299}}}, "ground_state": {"method": "r²SCAN", "program": "dft", "energy_above_hull_meV_per_atom": 94, "magnetic_order": "none"}, "notes_on_the_results": {"notes": ["Among the atoms of La, Vzz lies along 3 different directions.", "At Mg2, a coarser mesh of k-points may change the gradient by up to a quarter, or by 0.04 × 10²¹ V/m² where it is small.", "The remaining notes are on the crystal's structure and ground state.", "Another structure of this formula, one from Alexandria in space group Cmmm, lies 28 meV per atom below the crystal."]}, "run_times": {"this_property": ["r²SCAN single point with electric field gradients, 2 runs (8 atoms): 12 s (10×10×10 k-mesh) and 15 s (12×12×12 k-mesh) on 4 vCPUs (Intel Xeon)."]}}